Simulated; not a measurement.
{"formula": "SrHgNiF6", "space_group": "P-31c", "property": "Bader charges", "method": {"name": "r²SCAN+U (U = 2.4 eV on Ni), with Bader's analysis of the density", "program": "our DFT code", "known_error": "In our tests on over 100 crystals, our DFT code's and VASP's mean charges of an element differed by 0.01 e in the median, and by about 0.3 e at most, in perchlorates, where our DFT code's match a calculation with all the electrons."}, "notes": ["A Bader charge is not an oxidation state: in a salt it's usually smaller, and in an alloy it also counts how the atoms share the space.", "Our own script averages the atoms' charges, and gives any maximum of the density on a bond between two like atoms of a non-metal or metalloid to those atoms.", "The values leave out spin–orbit coupling.", "The remaining notes are on the crystal's structure and ground state.", "In our tests on five chlorides and bromides, the gap in r²SCAN with a U was up to 1.5 eV too narrow. We have tested no fluoride, whose gap may be several eV too narrow.", "r²SCAN+U can choose the wrong magnetic order, or give one to a crystal that really has none."], "caution": "The crystal's structure or ground state is in some doubt; see the notes after the results.", "structure": {"cell": {"a": 5.66, "c": 10.087}, "sites": [["Sr", "2b", 0, 0, 0], ["Hg", "2c", "1/3", "2/3", 0.25], ["Ni", "2d", "2/3", "1/3", 0.25], ["F", "12i", 0.0395, 0.3715, 0.6384]], "relaxed_in": "r²SCAN+U (U = 2.4 eV on Ni)", "starting_structure": "a calculated one from the Alexandria database"}, "values": {"mean_charges_e": {"Sr": 1.75, "Hg": 1.32, "Ni": 1.49, "F": -0.76}, "mean_basin_volumes_Å3": {"Sr": 17.8, "Hg": 18.9, "Ni": 8.7, "F": 15.7}}, "ground_state": {"method": "r²SCAN+U", "program": "our DFT code", "energy_above_hull_meV_per_atom": 53, "magnetic_order": "ferromagnetic", "kind_of_order_is_decided_in_this_method": false}, "notes_on_the_results": {"notes": ["The remaining notes are on the crystal's structure and ground state.", "The magnetic order is undecided, since the lowest states are too close to rank with confidence."]}, "run_times": {"this_property": ["Our DFT code, r²SCAN+U single point with Bader charges (18 atoms, 196 k-points, spin-polarised): 30 s on 16 vCPUs (Intel Xeon)."]}}